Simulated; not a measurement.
{"material": "amorphous Sb₁₂In₁₁Te₇₇", "nominal_atomic_percent": {"In": 11.0, "Sb": 12.0, "Te": 77.0}, "how_its_cells_were_made": "A learned potential (a NEP) cooled 6 melts of about 100 atoms (starting temperature 1200 K) at 0.7 to 2.1 K/ps, under 0.3 GPa, and another, PET-MAD, annealed them. VASP, in r²SCAN+rVV10 without spin, then relaxed each glass's atoms and volume at 0 K. The melts were cooled under a load, which was chosen to bring six trial glasses near their measured densities. So fast a quench leaves more disorder than a real glass has, and the composition may really crystallise or unmix.", "cell": "Number 5 of 6. One cell's values scatter about the glass's.", "atoms_in_the_cell": {"In": 11, "Sb": 11, "Te": 75}, "structure": {"method": "A learned potential's quench, last relaxed in r²SCAN+rVV10 by our DFT code.", "cubic_cell_side_angstrom": 15.091, "positions_angstrom": {"In": [[14.05, 11.67, 5.43], [14.65, 13.44, 0.66], [3.15, 2.24, 4.71], [9.03, 6.62, 10.15], [14.62, 8.46, 7.3], [13.12, 1.49, 12.33], [4.28, 7.61, 0.13], [14.82, 3.76, 5.66], [2.3, 11.69, 13.3], [2.25, 11.16, 8.03], [7.67, 1.46, 2.71]], "Sb": [[10.89, 2.17, 4.94], [9.48, 5.58, 14.85], [6.39, 11.04, 3.46], [5.77, 4.5, 9.1], [5.94, 12.85, 9.8], [11.01, 12.57, 14.94], [14.73, 9.02, 1.13], [2.26, 0.43, 9.79], [10.73, 9.27, 2.55], [11.0, 2.53, 9.21], [12.75, 5.36, 12.2]], "Te": [[13.49, 11.54, 9.44], [6.91, 4.31, 14.71], [12.49, 9.09, 11.55], [4.1, 2.5, 1.0], [12.26, 10.05, 7.19], [11.01, 3.32, 0.74], [5.83, 5.32, 2.49], [3.47, 14.03, 14.45], [0.66, 7.33, 13.83], [5.89, 10.13, 11.92], [1.1, 0.47, 14.45], [2.16, 3.11, 8.78], [11.98, 7.01, 9.76], [6.45, 6.15, 11.4], [12.83, 5.38, 2.28], [11.84, 4.04, 6.82], [3.05, 12.54, 10.62], [1.17, 9.89, 5.52], [2.95, 4.23, 11.36], [6.8, 14.26, 12.13], [5.55, 8.21, 9.36], [10.35, 0.98, 12.23], [2.71, 6.19, 6.47], [13.31, 2.74, 3.4], [1.96, 4.83, 4.05], [3.46, 13.61, 6.08], [11.46, 14.09, 6.78], [3.96, 1.71, 11.91], [10.87, 13.35, 12.22], [7.5, 1.62, 14.97], [13.82, 3.5, 10.39], [14.67, 11.23, 13.96], [10.0, 9.42, 12.7], [7.71, 7.52, 2.37], [5.06, 10.55, 7.6], [8.56, 13.63, 8.35], [5.51, 5.79, 5.34], [11.57, 7.79, 4.87], [3.0, 8.78, 2.37], [6.13, 13.5, 4.98], [13.49, 3.33, 14.44], [2.42, 5.53, 14.95], [4.99, 0.49, 2.94], [9.11, 11.11, 10.64], [8.47, 9.13, 8.74], [0.12, 13.13, 7.91], [6.25, 12.17, 13.91], [1.06, 1.36, 6.44], [0.08, 5.78, 7.72], [3.17, 11.48, 1.46], [7.04, 8.04, 14.75], [12.8, 0.4, 8.76], [14.33, 7.28, 3.79], [9.16, 14.26, 3.56], [6.4, 1.89, 10.2], [2.76, 7.26, 9.53], [1.57, 2.02, 2.02], [0.72, 9.3, 9.81], [12.9, 11.02, 2.69], [1.21, 12.85, 2.88], [12.17, 7.89, 0.41], [5.59, 3.09, 6.0], [15.03, 14.6, 11.86], [8.38, 4.87, 7.98], [13.2, 14.26, 4.62], [8.57, 1.34, 8.0], [8.59, 7.94, 5.53], [4.68, 9.42, 5.0], [8.77, 10.66, 5.01], [8.42, 13.12, 1.06], [9.98, 4.55, 12.21], [12.27, 14.87, 0.74], [4.84, 0.02, 8.13], [3.37, 9.08, 12.86], [9.06, 3.78, 3.54]]}}, "density": {"method": "The volume that VASP's r²SCAN+rVV10 gave after the learned potential's quench.", "known_error": "It was about 4% under the measured density in 32 chalcogenide glasses and films.", "g_per_cm3": 5.88}, "thermal_conductivity": {"method": "Calculated by the harmonic theory of Allen and Feldman, in r²SCAN+rVV10 without spin, by our plane-wave PAW DFT code. That relaxed the cell's atoms again at its volume, to 0.003 eV/Å, and found its force constants by perturbation theory, at 300 eV and Γ. They were interpolated to 4×4×4 wavevectors, with the long-ranged forces of the Born charges. A mode's diffusivity sums its couplings to the others by the heat flux, and we gave that sum's delta function a Gaussian's standard deviation of 0.28 meV, which is four spacings of the lower half of the modes. The modes have Bose–Einstein statistics, and the structure is frozen at every temperature. Anharmonicity, the long free paths of sound waves, any electrons' heat and a film's interfaces are left out.", "known_error": "It usually reads low, and it failed its check on changes. For about 35 chalcogenide glasses and films at room temperature, it gave a median of about 0.75 of the measured value, and 0.6 to 1.15 for eight in ten. Most bulk selenides read about 0.7, as did Ge₂Sb₂Te₅, the best-measured film, while one laboratory's films and two Te-rich glasses mostly read high. It followed the changes among bulk Ge–Ga–Se glasses, but among like tellurides it did worse than assuming none. Other temperatures are unchecked, and many such glasses soften or crystallise below 600 K.", "cautions": ["Some of these results are doubtful; see the notes after them."], "at_300_k_w_per_m_k": 0.146, "along_x_y_and_z_at_300_k_w_per_m_k": [0.15, 0.144, 0.143], "by_temperature_w_per_m_k": {"100 K": 0.137, "150 K": 0.142, "200 K": 0.144, "250 K": 0.145, "300 K": 0.146, "400 K": 0.146, "500 K": 0.147, "600 K": 0.147}, "notes_on_the_results": {"cautions": ["In this cell, some interpolated modes away from Γ are imaginary, and are left out."]}}, "dielectric_response": {"method": "Perturbation theory in r²SCAN+rVV10 by our DFT code, on one shifted k-point, with the ions' part from the harmonic modes at Γ. One soft mode can dominate that part in a cell.", "known_error": "These weren't checked against measurements, and defect levels in a quenched cell's gap can inflate them. In 99 chalcogenide cells the electronic constant was a median 6% above that of a method in VASP, and the static one 9%. In this cell, the program warned that the k-points may be too few for this response.", "electronic_dielectric_constant": 19.3, "static_dielectric_constant": 49.2, "mean_born_charges_e": {"In": 3.25, "Sb": 3.45, "Te": -0.98}}, "notes_on_the_results": {"remarks": ["1 of the 6 melts showed Bragg peaks at first, and ended amorphous only when cooled again, faster."]}, "run_times": ["r²SCAN+rVV10 relaxation, perturbation theory with a field and Allen–Feldman sums in our DFT code (97 atoms): 3,813 s on 16 vCPUs (AMD EPYC)."]}